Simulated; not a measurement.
{"material": "amorphous SiO₂/largely crystalline HfO₂ with an oxide layer of 75% Ag and 25% Mg", "family": "dipole layers between amorphous silica and largely crystalline hafnia", "design": {"dopant": "Mg", "codopant": "Ag", "share": 75}, "added_cations_1e14_per_cm2": {"Ag": 5.44, "Mg": 1.81}, "method": "Learned potentials made this structure. NEP89 quenched the two films, and PET-MAD relaxed them, and then, with every mass set to 25 u, melted the middle of the stack at 5000 K, held it at 3200 K for 4.5 ps, cooled it to 1400 K in 9 ps and then to 100 K, and relaxed it. r²SCAN at 500 eV (PAW, Γ point, dipole correction) then relaxed it for up to 12 steps, towards 0.12 eV/Å. Atoms tagged 0 stayed where the potentials put them, and those tagged 2 moved as one body. The undoped stacks' and crystalline oxides' values were calculated beforehand in the DFT code, with the same PAW files. A threshold shift is the vacuum step of a blank, which is the same stack with a layer of HfO₂, less this stack's.", "check_against_measurements": "This method missed its check: for six elements, differences between mean shifts were 0.32 V off, where 0.25 was allowed and predicting no change gives 0.44. That supports a large change's direction, and not its size. The other quantities are unchecked. No measured shift was compared for Ag.", "limits": "There is no silicon channel, gate metal or fixed charge, and the layer was put at the interface by hand. The potentials have no explicit long-range electrostatics. PET-MAD's energies favour large dipoles more than r²SCAN's do, so it probably exaggerates differences between layers. The slab's free faces can set its gap. The melt's height is fixed by an assumed volume for each oxide, which the added thickness mostly repeats.", "note": "This is one small glass. Its step scatters from glass to glass by 0.6 to 1.2 V, depending on the layer, so only the mean of many is a prediction. A state's shares are as the DFT code divides it among the atoms, and another division would give other shares.", "zero_of_the_shifts": "The blank only adds HfO₂ to HfO₂, which should shift nothing, yet its vacuum step lies 0.26 ± 0.05 V from that of the stack with no layer, for an unknown cause. So the zero of these shifts is unsure by about that much, and those from the blank were mostly more negative than the measured ones.", "threshold_shift_of_all_cells_V": {"mean": -0.831, "standard_error": 0.078, "cells": 123, "mean_from_the_stack_with_no_layer": -0.569}, "r2SCAN": {"vacuum_step_hafnia_less_silica_eV": -1.083, "slab_gap_eV": 2.743, "highest_filled_state_shares": {"O": 0.41, "Si": 0.01, "Hf": 0.02, "Mg": 0.0, "Ag": 0.56}, "lowest_empty_state_shares": {"O": 0.43, "Si": 0.02, "Hf": 0.06, "Mg": 0.01, "Ag": 0.48}, "threshold_shift_V": -0.207, "largest_force_left_eV_per_angstrom": 0.088, "dopants": {"Ag": {"effective_coordination_number": 3.27, "oxygen_bond_angstrom": 2.333, "share_of_its_oxygens_on_Si": 0.53, "share_of_its_oxygens_on_Hf": 0.68}, "Mg": {"effective_coordination_number": 3.91, "oxygen_bond_angstrom": 1.982, "share_of_its_oxygens_on_Si": 0.88, "share_of_its_oxygens_on_Hf": 0.25}}, "Si_O_Si_bridges": 42, "oxygens_on_one_Si": 12, "O_O_bonds": 0}, "structure_from_the_learned_potentials": {"cell_angstrom": [10.5, 10.5, 29.0], "elements": "O Si O Si O O O Si Si Si Si O O O O O O O Si O O O O O O O O Si Si O O O Si Si Si Si O O O O O Si O Si Si O O Si O O O Si Si Si O O Si O O O O O O O O O O Si Si O O Si O O O Hf Hf O O O O Hf Hf O O Hf O O O Hf Hf O Hf O O O O O O Hf Hf Hf O Hf Hf O O O O O O O O O Hf Hf Hf O O O O Hf Hf O O O Hf O O Hf O Hf Hf O Hf O O O O Hf O O O O Mg O O O O O Ag Ag Ag Ag Mg Ag Ag", "tags": "0001110010001000011100110010001011000011000011100001111111001111101111101221112211222212211111211122221112111111111222212222221111212121221222221111111111111", "positions_angstrom": [[5.39, 8.342, 6.12], [2.246, 3.444, 6.204], [2.34, 6.485, 8.188], [2.001, 7.922, 12.149], [0.138, 6.715, 9.454], [5.158, 9.73, 13.262], [1.194, 2.421, 5.486], [0.856, 8.887, 6.703], [7.891, 4.468, 10.35], [4.861, 2.137, 6.819], [2.404, 6.354, 6.559], [0.125, 1.775, 7.812], [9.652, 9.66, 10.666], [1.341, 10.381, 6.265], [5.27, 7.155, 8.436], [6.27, 3.005, 6.831], [5.158, 4.375, 8.679], [3.266, 3.682, 10.361], [1.652, 1.673, 11.613], [8.464, 6.7, 12.894], [3.773, 2.955, 5.912], [7.704, 4.504, 8.714], [3.598, 1.911, 15.062], [6.459, 5.182, 13.732], [3.962, 6.274, 6.19], [1.108, 8.76, 8.3], [2.308, 7.789, 10.556], [6.443, 4.4, 7.683], [5.823, 9.786, 6.734], [7.312, 9.922, 6.145], [7.376, 0.449, 10.608], [1.628, 7.661, 5.964], [7.025, 6.135, 12.532], [6.82, 1.84, 11.305], [0.986, 2.712, 8.792], [5.941, 8.342, 9.291], [6.418, 5.698, 6.691], [5.719, 9.681, 8.363], [2.987, 1.107, 12.226], [1.347, 9.395, 12.192], [4.353, 1.982, 8.37], [0.433, 1.247, 6.308], [5.031, 0.62, 6.26], [8.786, 10.09, 6.698], [10.346, 9.974, 12.086], [5.068, 8.653, 10.642], [5.902, 7.3, 12.638], [1.553, 7.498, 9.202], [9.752, 8.802, 6.435], [9.444, 0.815, 5.846], [1.853, 4.984, 5.869], [2.545, 4.325, 11.683], [0.139, 5.306, 10.223], [4.921, 8.536, 12.245], [0.202, 1.066, 12.239], [1.444, 3.2, 12.236], [3.078, 2.719, 16.367], [5.507, 2.424, 10.574], [0.121, 3.906, 9.439], [8.699, 10.322, 8.313], [7.513, 8.407, 9.71], [6.775, 5.398, 11.101], [6.447, 1.649, 12.852], [1.47, 5.404, 11.121], [1.486, 1.725, 9.995], [2.088, 3.343, 7.803], [9.218, 5.183, 10.937], [8.294, 9.867, 9.803], [4.527, 3.124, 9.517], [7.957, 2.97, 10.967], [2.951, 4.359, 16.194], [5.295, 6.881, 6.834], [8.447, 3.344, 14.96], [7.844, 0.566, 23.509], [7.516, 9.316, 21.696], [8.24, 5.663, 19.467], [3.643, 6.324, 16.903], [6.227, 0.188, 15.703], [10.285, 0.571, 23.458], [4.987, 9.322, 21.5], [3.508, 4.834, 12.781], [8.442, 2.375, 19.672], [1.153, 4.066, 21.985], [2.593, 4.064, 23.511], [5.034, 7.57, 23.458], [8.99, 5.816, 23.085], [1.761, 6.79, 17.065], [7.844, 4.066, 23.514], [2.266, 2.316, 21.697], [5.673, 3.675, 18.071], [0.857, 8.06, 18.26], [4.623, 6.996, 15.327], [7.494, 5.038, 15.468], [9.389, 4.083, 19.531], [2.594, 0.565, 23.511], [1.026, 7.074, 13.123], [4.385, 8.309, 17.463], [7.152, 0.565, 19.911], [7.516, 2.317, 21.698], [3.738, 5.815, 23.086], [3.739, 9.314, 23.085], [6.403, 4.067, 21.986], [1.625, 7.651, 19.93], [5.782, 8.714, 16.062], [8.635, 7.6, 16.934], [2.266, 9.316, 21.696], [9.648, 6.789, 18.514], [1.557, 2.096, 16.72], [1.646, 9.85, 17.744], [4.689, 5.338, 18.223], [7.129, 8.864, 17.623], [7.24, 7.532, 19.94], [9.975, 1.328, 19.039], [6.776, 4.014, 19.81], [0.191, 0.67, 17.385], [1.153, 0.566, 21.986], [8.99, 2.316, 23.086], [10.285, 4.071, 23.455], [10.239, 2.323, 21.501], [4.109, 2.424, 17.662], [7.844, 7.566, 23.51], [1.154, 7.566, 21.983], [8.989, 9.316, 23.085], [2.594, 7.564, 23.509], [10.238, 9.325, 21.499], [10.237, 5.825, 21.5], [7.959, 9.328, 19.46], [10.08, 8.395, 15.874], [7.256, 7.447, 15.432], [9.849, 7.456, 14.096], [2.266, 5.814, 21.696], [7.488, 1.786, 15.948], [6.403, 7.566, 21.985], [9.59, 9.307, 18.293], [6.403, 0.565, 21.984], [9.232, 0.892, 16.057], [7.516, 5.815, 21.699], [10.285, 7.571, 23.456], [9.381, 5.936, 15.476], [3.739, 2.315, 23.087], [4.988, 2.322, 21.502], [5.034, 4.07, 23.458], [5.035, 0.567, 23.457], [4.987, 5.824, 21.501], [4.547, 1.158, 13.445], [6.173, 3.625, 16.125], [7.525, 5.622, 17.529], [9.489, 9.352, 13.297], [7.442, 2.301, 17.879], [3.506, 7.825, 12.734], [3.868, 8.393, 19.686], [1.478, 1.215, 14.416], [7.46, 10.162, 13.545], [3.811, 0.118, 17.741], [4.552, 6.058, 13.67], [10.107, 3.328, 13.6], [0.749, 4.83, 15.89]]}, "structure_after_r2SCAN": {"cell_angstrom": [10.5, 10.5, 29.0], "elements": "O Si O Si O O O Si Si Si Si O O O O O O O Si O O O O O O O O Si Si O O O Si Si Si Si O O O O O Si O Si Si O O Si O O O Si Si Si O O Si O O O O O O O O O O Si Si O O Si O O O Hf Hf O O O O Hf Hf O O Hf O O O Hf Hf O Hf O O O O O O Hf Hf Hf O Hf Hf O O O O O O O O O Hf Hf Hf O O O O Hf Hf O O O Hf O O Hf O Hf Hf O Hf O O O O Hf O O O O Mg O O O O O Ag Ag Ag Ag Mg Ag Ag", "tags": "0001110010001000011100110010001011000011000011100001111111001111101111101221112211222212211111211122221112111111111222212222221111212121221222221111111111111", "positions_angstrom": [[5.39, 8.342, 6.12], [2.246, 3.444, 6.204], [2.34, 6.485, 8.188], [2.046, 7.919, 12.133], [0.143, 6.718, 9.473], [5.243, 9.719, 13.213], [1.194, 2.421, 5.486], [0.856, 8.887, 6.703], [7.918, 4.444, 10.345], [4.861, 2.137, 6.819], [2.404, 6.354, 6.559], [0.125, 1.775, 7.812], [9.668, 9.623, 10.662], [1.341, 10.381, 6.265], [5.27, 7.155, 8.436], [6.27, 3.005, 6.831], [5.158, 4.375, 8.679], [3.31, 3.674, 10.379], [1.679, 1.66, 11.601], [8.503, 6.718, 12.839], [3.773, 2.955, 5.912], [7.704, 4.504, 8.714], [3.814, 1.836, 15.065], [6.585, 5.127, 13.747], [3.962, 6.274, 6.19], [1.108, 8.76, 8.3], [2.344, 7.769, 10.541], [6.443, 4.4, 7.683], [5.823, 9.786, 6.734], [7.312, 9.922, 6.145], [7.392, 0.419, 10.592], [1.628, 7.661, 5.964], [7.077, 6.097, 12.531], [6.867, 1.82, 11.277], [0.986, 2.712, 8.792], [5.941, 8.342, 9.291], [6.418, 5.698, 6.691], [5.719, 9.681, 8.363], [3.009, 1.099, 12.238], [1.386, 9.389, 12.155], [4.353, 1.982, 8.37], [0.433, 1.247, 6.308], [5.031, 0.62, 6.26], [8.786, 10.09, 6.698], [10.384, 9.964, 12.067], [5.087, 8.614, 10.65], [5.916, 7.232, 12.649], [1.553, 7.498, 9.202], [9.752, 8.802, 6.435], [9.444, 0.815, 5.846], [1.853, 4.984, 5.869], [2.577, 4.324, 11.685], [0.154, 5.302, 10.23], [4.965, 8.495, 12.254], [0.23, 1.054, 12.198], [1.488, 3.187, 12.229], [3.315, 2.615, 16.387], [5.55, 2.408, 10.552], [0.121, 3.906, 9.439], [8.699, 10.322, 8.313], [7.52, 8.391, 9.689], [6.794, 5.348, 11.11], [6.51, 1.639, 12.824], [1.496, 5.384, 11.108], [1.521, 1.734, 9.983], [2.088, 3.343, 7.803], [9.237, 5.166, 10.942], [8.314, 9.84, 9.799], [4.555, 3.114, 9.519], [8.007, 2.935, 10.921], [3.2, 4.257, 16.241], [5.295, 6.881, 6.834], [8.606, 3.279, 14.955], [8.275, 0.45, 23.527], [7.947, 9.2, 21.714], [8.561, 5.54, 19.456], [3.947, 6.196, 16.978], [6.496, 0.066, 15.733], [10.716, 0.455, 23.476], [5.418, 9.207, 21.518], [3.515, 4.852, 12.798], [8.758, 2.266, 19.663], [1.584, 3.95, 22.003], [3.024, 3.949, 23.529], [5.465, 7.455, 23.476], [9.421, 5.701, 23.103], [2.074, 6.694, 17.059], [8.275, 3.95, 23.532], [2.698, 2.2, 21.715], [5.915, 3.509, 18.139], [1.18, 7.922, 18.289], [4.93, 6.838, 15.397], [7.664, 4.982, 15.473], [9.707, 3.964, 19.522], [3.025, 0.45, 23.529], [1.056, 7.059, 13.076], [4.671, 8.171, 17.518], [7.48, 0.453, 19.929], [7.947, 2.202, 21.716], [4.169, 5.7, 23.104], [4.17, 9.199, 23.103], [6.834, 3.952, 22.004], [2.006, 7.538, 19.933], [6.073, 8.607, 16.136], [8.936, 7.477, 16.959], [2.697, 9.2, 21.714], [9.992, 6.647, 18.51], [1.803, 1.972, 16.745], [1.924, 9.715, 17.711], [4.971, 5.18, 18.298], [7.427, 8.752, 17.654], [7.608, 7.417, 19.951], [10.253, 1.175, 19.022], [7.112, 3.903, 19.826], [0.458, 0.518, 17.364], [1.584, 0.451, 22.004], [9.421, 2.201, 23.104], [10.716, 3.956, 23.473], [10.67, 2.208, 21.519], [4.337, 2.294, 17.687], [8.276, 7.45, 23.528], [1.585, 7.451, 22.001], [9.42, 9.2, 23.103], [3.025, 7.449, 23.527], [10.669, 9.21, 21.517], [10.668, 5.709, 21.518], [8.285, 9.224, 19.47], [10.317, 8.302, 15.84], [7.548, 7.384, 15.43], [9.897, 7.437, 14.064], [2.697, 5.699, 21.714], [7.729, 1.704, 15.967], [6.834, 7.451, 22.003], [9.898, 9.156, 18.29], [6.834, 0.45, 22.002], [9.482, 0.831, 16.061], [7.947, 5.7, 21.717], [10.716, 7.456, 23.474], [9.584, 5.836, 15.396], [4.17, 2.2, 23.105], [5.42, 2.206, 21.52], [5.465, 3.955, 23.476], [5.466, 0.452, 23.475], [5.418, 5.709, 21.519], [4.626, 1.127, 13.399], [6.404, 3.554, 16.203], [7.832, 5.567, 17.525], [9.55, 9.352, 13.299], [7.7, 2.186, 17.903], [3.535, 7.835, 12.756], [4.27, 8.268, 19.741], [1.586, 1.304, 14.434], [7.52, 10.139, 13.517], [4.078, -0.006, 17.784], [4.65, 5.976, 13.718], [10.239, 3.34, 13.611], [1.032, 4.831, 15.786]]}, "run_times": ["melt and quench of 2 cells with the learned potential PET-MAD, 64 runs (157 atoms): 2,581 to 6,597 s each on 4 vCPUs (AMD EPYC, Intel Xeon).", "r²SCAN relaxation, 125 runs (157 atoms): 120 to 1,118 s each on 16 vCPUs (AMD EPYC, Intel Xeon).", "HSE06 single point, 4 runs (157 atoms): 373 to 488 s each on 16 vCPUs (AMD EPYC)."]}